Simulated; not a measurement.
{"material": "amorphous SiO₂/largely crystalline HfO₂ with an oxide layer of 75% Mg and 25% Ge", "family": "dipole layers between amorphous silica and largely crystalline hafnia", "design": {"dopant": "Ge", "codopant": "Mg", "share": 75}, "added_cations_1e14_per_cm2": {"Ge": 1.81, "Mg": 5.44}, "method": "Learned potentials made this structure. NEP89 quenched the two films, and PET-MAD relaxed them, and then, with every mass set to 25 u, melted the middle of the stack at 5000 K, held it at 3200 K for 4.5 ps, cooled it to 1400 K in 9 ps and then to 100 K, and relaxed it. r²SCAN at 500 eV (PAW, Γ point, dipole correction) then relaxed it for up to 12 steps, towards 0.12 eV/Å. Atoms tagged 0 stayed where the potentials put them, and those tagged 2 moved as one body. The undoped stacks' and crystalline oxides' values were calculated beforehand in the DFT code, with the same PAW files. A threshold shift is the vacuum step of a blank, which is the same stack with a layer of HfO₂, less this stack's.", "check_against_measurements": "This method missed its check: for six elements, differences between mean shifts were 0.32 V off, where 0.25 was allowed and predicting no change gives 0.44. That supports a large change's direction, and not its size. The other quantities are unchecked. No measured shift was compared for Ge.", "limits": "There is no silicon channel, gate metal or fixed charge, and the layer was put at the interface by hand. The potentials have no explicit long-range electrostatics. PET-MAD's energies favour large dipoles more than r²SCAN's do, so it probably exaggerates differences between layers. The slab's free faces can set its gap. The melt's height is fixed by an assumed volume for each oxide, which the added thickness mostly repeats.", "note": "This is one small glass. Its step scatters from glass to glass by 0.6 to 1.2 V, depending on the layer, so only the mean of many is a prediction. A state's shares are as the DFT code divides it among the atoms, and another division would give other shares.", "zero_of_the_shifts": "The blank only adds HfO₂ to HfO₂, which should shift nothing, yet its vacuum step lies 0.26 ± 0.05 V from that of the stack with no layer, for an unknown cause. So the zero of these shifts is unsure by about that much, and those from the blank were mostly more negative than the measured ones.", "threshold_shift_of_all_cells_V": {"mean": -0.305, "standard_error": 0.086, "cells": 127, "mean_from_the_stack_with_no_layer": -0.042}, "r2SCAN": {"vacuum_step_hafnia_less_silica_eV": -0.724, "slab_gap_eV": 4.445, "highest_filled_state_shares": {"O": 0.95, "Si": 0.03, "Hf": 0.01, "Mg": 0.01, "Ge": 0.0}, "lowest_empty_state_shares": {"O": 0.43, "Si": 0.01, "Hf": 0.54, "Mg": 0.01, "Ge": 0.01}, "threshold_shift_V": -0.242, "largest_force_left_eV_per_angstrom": 0.086, "dopants": {"Ge": {"effective_coordination_number": 3.9, "oxygen_bond_angstrom": 1.74, "share_of_its_oxygens_on_Si": 0.57, "share_of_its_oxygens_on_Hf": 0.29}, "Mg": {"effective_coordination_number": 4.27, "oxygen_bond_angstrom": 2.006, "share_of_its_oxygens_on_Si": 0.35, "share_of_its_oxygens_on_Hf": 0.7}}, "Si_O_Si_bridges": 41, "oxygens_on_one_Si": 14, "O_O_bonds": 0}, "HSE06_on_that_structure": {"vacuum_step_hafnia_less_silica_eV": -0.824, "slab_gap_eV": 5.549}, "structure_from_the_learned_potentials": {"cell_angstrom": [10.5, 10.5, 28.0], "elements": "O Si Si Si O O O Si O O O O O O O Si O O Si Si O O Si O O Si O O Si O Si O Si O Si O O O Si O O O O O Si Si O O O Si O O O O Si O O Si O O O O O Si O Si O Si Si Si O O O O Hf O O O Hf Hf O Hf O Hf Hf O O Hf O O O O Hf O O O O Hf Hf O O O Hf O O Hf O O O O Hf O Hf Hf O O Hf Hf Hf O O O O O O O O O Hf O O Hf Hf Hf Hf O O O O Hf O O O O Mg O O O O O O Mg Ge O Mg O Mg O O Mg Ge Mg", "tags": "000101011001010100111011011100010111100000010000100101010111101011000101121212111112222212121112122222221121222112121211212212111121221211222111111111111111111111", "positions_angstrom": [[7.743, 0.365, 5.427], [9.655, 6.299, 8.046], [7.18, 1.645, 6.302], [10.042, 7.598, 10.774], [1.966, 5.513, 5.629], [2.732, 3.957, 9.579], [10.245, 7.582, 7.261], [2.072, 9.225, 10.174], [9.47, 0.933, 10.135], [6.762, 8.245, 5.233], [7.498, 1.3, 7.88], [0.849, 2.629, 10.698], [8.402, 5.485, 7.395], [4.498, 7.73, 15.274], [0.429, 5.288, 7.968], [8.319, 0.787, 14.006], [3.124, 0.401, 6.654], [3.268, 7.054, 7.392], [10.498, 9.565, 15.573], [1.885, 3.851, 10.945], [5.32, 9.174, 12.703], [9.973, 4.476, 5.676], [5.257, 6.115, 11.072], [4.076, 6.861, 11.933], [5.882, 6.712, 7.22], [0.057, 5.379, 12.563], [9.209, 8.956, 10.986], [7.138, 10.196, 10.05], [1.796, 0.036, 7.524], [5.55, 1.588, 6.103], [4.544, 6.226, 7.978], [1.105, 7.964, 10.518], [3.195, 3.532, 8.07], [9.391, 6.748, 9.566], [3.497, 3.834, 13.719], [8.611, 2.371, 14.258], [7.358, 5.129, 14.027], [1.057, 1.199, 8.418], [6.973, 10.341, 8.429], [4.412, 6.795, 5.093], [4.245, 4.676, 7.596], [9.366, 8.758, 5.242], [4.045, 2.17, 8.179], [4.218, 5.244, 13.934], [7.913, 9.271, 5.822], [8.308, 4.665, 5.998], [7.144, 5.593, 5.194], [2.264, 9.379, 8.569], [6.674, 6.659, 11.518], [2.872, 6.86, 5.814], [5.365, 10.351, 8.071], [4.823, 6.477, 9.528], [7.734, 9.245, 7.471], [3.558, 9.154, 10.858], [6.051, 6.814, 5.608], [1.354, 0.056, 10.754], [7.751, 3.126, 5.972], [8.554, 10.403, 10.957], [8.11, 0.342, 12.431], [2.695, 3.574, 12.33], [0.646, 5.432, 14.006], [1.903, 3.441, 7.058], [9.749, 6.825, 12.201], [0.908, 4.65, 6.535], [1.05, 5.202, 11.277], [3.93, 8.398, 12.351], [0.64, 10.018, 6.552], [0.274, 8.526, 6.061], [4.538, 0.976, 7.221], [0.568, 1.24, 9.978], [1.712, 7.989, 5.424], [4.892, 1.603, 10.883], [7.138, 7.58, 14.929], [2.206, 5.793, 21.085], [10.206, 2.392, 18.745], [10.179, 2.297, 20.879], [9.053, 3.9, 18.133], [2.207, 9.293, 21.088], [4.999, 2.229, 18.79], [5.031, 5.592, 18.657], [3.857, 2.026, 17.025], [10.334, 5.696, 18.564], [3.276, 9.25, 17.474], [3.672, 9.292, 22.486], [6.337, 0.549, 21.384], [7.452, 2.3, 21.086], [4.924, 5.798, 20.901], [6.337, 7.547, 21.384], [0.838, 8.222, 15.213], [4.967, 0.546, 22.858], [2.799, 3.412, 15.097], [7.783, 4.049, 22.902], [9.927, 9.25, 18.831], [6.234, 4.003, 19.153], [1.243, 2.399, 17.418], [7.449, 9.298, 21.089], [3.737, 0.632, 19.15], [3.672, 2.291, 22.486], [8.929, 2.297, 22.466], [10.221, 7.547, 22.833], [7.781, 0.55, 22.901], [10.178, 5.796, 20.879], [3.671, 5.792, 22.483], [4.924, 9.297, 20.902], [8.355, 8.107, 18.847], [2.35, 0.653, 17.702], [2.524, 7.541, 22.902], [0.618, 7.569, 19.134], [2.524, 4.042, 22.901], [4.968, 7.543, 22.859], [1.092, 0.542, 21.367], [6.609, 5.951, 17.241], [2.984, 8.985, 15.326], [1.092, 4.042, 21.364], [0.982, 0.394, 19.175], [2.524, 0.542, 22.907], [5.504, 5.848, 15.3], [8.929, 5.796, 22.466], [2.614, 3.988, 17.035], [4.76, 2.71, 13.506], [10.223, 4.044, 22.834], [9.072, 0.707, 18.53], [10.22, 0.547, 22.834], [4.968, 4.046, 22.86], [5.462, 7.504, 19.204], [4.925, 2.299, 20.903], [6.196, 0.468, 19.294], [6.343, 9.256, 17.183], [4.92, 9.373, 18.704], [3.704, 3.927, 18.793], [2.207, 2.291, 21.088], [7.756, 7.629, 16.962], [1.092, 7.543, 21.364], [8.928, 9.296, 22.466], [5.292, 1.874, 15.491], [7.451, 5.797, 21.087], [4.061, 5.56, 16.872], [0.844, 4.083, 19.334], [7.782, 7.547, 22.901], [6.337, 4.048, 21.384], [10.177, 9.297, 20.879], [7.139, 2.882, 12.047], [1.289, 10.438, 16.072], [4.261, 0.056, 15.186], [5.29, 10.301, 11.089], [1.235, 5.418, 17.117], [5.051, 4.5, 11.19], [9.369, 6.424, 16.879], [2.74, 8.748, 13.347], [6.915, 0.501, 14.798], [5.838, 3.827, 15.763], [7.4, 0.338, 17.711], [8.056, 3.733, 13.256], [9.418, 9.204, 16.747], [7.722, 6.842, 13.083], [9.596, 10.383, 14.485], [0.399, 6.36, 15.606], [6.443, 1.949, 17.232], [9.432, 4.24, 12.346], [7.256, 3.905, 17.295], [5.426, 2.916, 11.781], [5.859, 9.213, 14.745]]}, "structure_after_r2SCAN": {"cell_angstrom": [10.5, 10.5, 28.0], "elements": "O Si Si Si O O O Si O O O O O O O Si O O Si Si O O Si O O Si O O Si O Si O Si O Si O O O Si O O O O O Si Si O O O Si O O O O Si O O Si O O O O O Si O Si O Si Si Si O O O O Hf O O O Hf Hf O Hf O Hf Hf O O Hf O O O O Hf O O O O Hf Hf O O O Hf O O Hf O O O O Hf O Hf Hf O O Hf Hf Hf O O O O O O O O O Hf O O Hf Hf Hf Hf O O O O Hf O O O O Mg O O O O O O Mg Ge O Mg O Mg O O Mg Ge Mg", "tags": "000101011001010100111011011100010111100000010000100101010111101011000101121212111112222212121112122222221121222112121211212212111121221211222111111111111111111111", "positions_angstrom": [[7.743, 0.365, 5.427], [9.655, 6.299, 8.046], [7.18, 1.645, 6.302], [10.023, 7.525, 10.795], [1.966, 5.513, 5.629], [2.684, 3.924, 9.557], [10.245, 7.582, 7.261], [2.05, 9.173, 10.164], [9.451, 0.796, 10.079], [6.762, 8.245, 5.233], [7.498, 1.3, 7.88], [0.734, 2.588, 10.638], [8.402, 5.485, 7.395], [4.417, 7.46, 15.154], [0.429, 5.288, 7.968], [8.255, 0.615, 13.96], [3.124, 0.401, 6.654], [3.268, 7.054, 7.392], [10.414, 9.294, 15.45], [1.804, 3.772, 10.887], [5.286, 8.986, 12.66], [9.973, 4.476, 5.676], [5.226, 5.951, 11.04], [4.042, 6.688, 11.9], [5.882, 6.712, 7.22], [-0.028, 5.22, 12.497], [9.179, 8.863, 11.061], [7.129, 10.099, 10.028], [1.796, 0.036, 7.524], [5.55, 1.588, 6.103], [4.544, 6.226, 7.978], [1.069, 7.92, 10.497], [3.195, 3.532, 8.07], [9.36, 6.728, 9.56], [3.399, 3.596, 13.634], [8.587, 2.191, 14.222], [7.33, 4.936, 14.011], [1.057, 1.199, 8.418], [6.973, 10.341, 8.429], [4.412, 6.795, 5.093], [4.245, 4.676, 7.596], [9.366, 8.758, 5.242], [4.045, 2.17, 8.179], [4.161, 4.983, 13.822], [7.913, 9.271, 5.822], [8.308, 4.665, 5.998], [7.144, 5.593, 5.194], [2.264, 9.379, 8.569], [6.655, 6.44, 11.496], [2.872, 6.86, 5.814], [5.365, 10.351, 8.071], [4.82, 6.433, 9.525], [7.734, 9.245, 7.471], [3.54, 9.022, 10.811], [6.051, 6.814, 5.608], [1.354, 0.015, 10.75], [7.751, 3.126, 5.972], [8.529, 10.303, 10.934], [8.038, 0.268, 12.374], [2.597, 3.402, 12.244], [0.565, 5.174, 13.935], [1.903, 3.441, 7.058], [9.71, 6.698, 12.189], [0.908, 4.65, 6.535], [0.982, 5.122, 11.223], [3.893, 8.231, 12.285], [0.64, 10.018, 6.552], [0.274, 8.526, 6.061], [4.538, 0.976, 7.221], [0.537, 1.172, 9.959], [1.712, 7.989, 5.424], [4.898, 1.438, 10.762], [7.087, 7.375, 14.85], [2.134, 5.476, 20.941], [10.129, 2.082, 18.601], [10.107, 1.981, 20.734], [8.984, 3.59, 17.997], [2.135, 8.977, 20.944], [4.925, 1.94, 18.66], [4.965, 5.29, 18.527], [3.769, 1.775, 16.908], [10.263, 5.389, 18.444], [3.193, 8.95, 17.352], [3.6, 8.975, 22.341], [6.265, 0.232, 21.24], [7.38, 1.984, 20.942], [4.852, 5.482, 20.757], [6.265, 7.23, 21.24], [0.741, 7.956, 15.05], [4.895, 0.229, 22.714], [2.702, 3.16, 15.0], [7.711, 3.732, 22.758], [9.867, 8.944, 18.698], [6.17, 3.701, 19.01], [1.166, 2.1, 17.284], [7.377, 8.982, 20.945], [3.667, 0.337, 19.011], [3.6, 1.975, 22.342], [8.857, 1.981, 22.322], [10.15, 7.231, 22.689], [7.709, 0.234, 22.757], [10.106, 5.48, 20.734], [3.599, 5.476, 22.339], [4.852, 8.981, 20.758], [8.285, 7.818, 18.737], [2.285, 0.371, 17.57], [2.452, 7.225, 22.758], [0.554, 7.264, 18.996], [2.452, 3.726, 22.757], [4.896, 7.227, 22.715], [1.021, 0.226, 21.222], [6.536, 5.652, 17.113], [2.904, 8.708, 15.217], [1.02, 3.726, 21.22], [0.914, 0.089, 19.036], [2.452, 0.225, 22.762], [5.431, 5.586, 15.192], [8.857, 5.48, 22.322], [2.52, 3.71, 16.956], [4.636, 2.453, 13.383], [10.151, 3.727, 22.69], [9.003, 0.402, 18.376], [10.148, 0.23, 22.69], [4.896, 3.729, 22.716], [5.401, 7.205, 19.049], [4.853, 1.982, 20.759], [6.127, 0.165, 19.151], [6.263, 8.985, 17.034], [4.847, 9.077, 18.566], [3.632, 3.639, 18.688], [2.135, 1.974, 20.944], [7.679, 7.338, 16.866], [1.02, 7.227, 21.22], [8.856, 8.98, 22.322], [5.185, 1.622, 15.371], [7.379, 5.481, 20.943], [3.988, 5.258, 16.75], [0.782, 3.773, 19.184], [7.71, 7.23, 22.756], [6.265, 3.731, 21.24], [10.106, 8.98, 20.734], [7.054, 2.728, 12.029], [1.2, 10.159, 15.956], [4.163, -0.21, 15.11], [5.277, 10.146, 11.076], [1.173, 5.167, 17.015], [4.993, 4.335, 11.078], [9.277, 6.113, 16.775], [2.668, 8.573, 13.237], [6.845, 0.306, 14.719], [5.763, 3.553, 15.611], [7.317, 0.072, 17.57], [8.01, 3.548, 13.219], [9.347, 8.886, 16.616], [7.684, 6.652, 13.055], [9.502, 10.154, 14.398], [0.312, 6.104, 15.525], [6.35, 1.674, 17.102], [9.326, 4.109, 12.244], [7.188, 3.611, 17.151], [5.352, 2.757, 11.698], [5.801, 8.976, 14.731]]}, "run_times": ["melt and quench of 2 cells with the learned potential PET-MAD, 64 runs (162 atoms): 1,965 to 5,062 s each on 4 vCPUs (AMD EPYC, Intel Xeon).", "r²SCAN relaxation, 128 runs (162 atoms): 95 to 1,274 s each on 16 vCPUs (AMD EPYC, Intel Xeon).", "HSE06 single point, 3 runs (162 atoms): 422 to 584 s each on 16 vCPUs (AMD EPYC)."]}